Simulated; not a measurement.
{"formula": "CsTl2YI6", "space_group": "R3", "property": "Bader charges", "method": {"name": "r²SCAN+rVV10, with Bader's analysis of the density", "program": "our DFT code", "known_error": "In our tests on over 100 crystals, our DFT code's and VASP's mean charges of an element differed by 0.01 e in the median, and by about 0.3 e at most, in perchlorates, where our DFT code's match a calculation with all the electrons."}, "notes": ["A Bader charge is not an oxidation state: in a salt it's usually smaller, and in an alloy it also counts how the atoms share the space.", "Our own script averages the atoms' charges, and gives any maximum of the density on a bond between two like atoms of a non-metal or metalloid to those atoms.", "The values leave out spin–orbit coupling.", "The remaining notes are on the crystal's structure and ground state.", "The gap of a halide in r²SCAN+rVV10 is typically 25 to 35% too narrow, by our tests.", "With spin–orbit coupling a gap in r²SCAN+rVV10 is usually too narrow, so it needn't be nearer the real one than the gap without."], "values": {"mean_charges_e": {"Cs": 0.84, "Tl": 0.6, "Y": 1.99, "I": -0.67}, "mean_basin_volumes_Å3": {"Cs": 40.9, "Tl": 34.2, "Y": 16.2, "I": 54.7}}, "structure": {"cell": {"a": 8.652, "c": 22.262}, "sites": [["Cs", "3a", 0, 0, 0], ["Tl", "3a", 0, 0, 0.1933], ["Tl", "3a", 0, 0, 0.7197], ["Y", "3a", 0, 0, 0.5217], ["I", "9b", 0.0542, 0.3711, 0.1111], ["I", "9b", 0.0827, 0.715, 0.2729]], "relaxed_in": "r²SCAN+rVV10", "starting_structure": "a calculated one from the Alexandria database"}, "ground_state": {"method": "r²SCAN+rVV10", "program": "our DFT code", "energy_above_hull_meV_per_atom": 65, "magnetic_order": "none"}, "notes_on_the_results": {"notes": ["The basins leave out 6% of the cell, where the density is under 0.001 electrons per bohr³."]}, "run_times": {"this_property": ["Our DFT code, r²SCAN+rVV10 single point with Bader charges (10 atoms, 98 k-points): 97 s on 4 vCPUs (Intel Xeon)."]}}